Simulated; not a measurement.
{"film": "amorphous Zr₂Al₂O₇", "guest": "Au", "method": "Plane-wave PAW DFT in our DFT code, at Γ, in fixed periodic cells with one added atom of the guest. Many starts were proposed by a learned potential, and r²SCAN found every structure here, with a cutoff of 330 eV, coarse grids and a held total spin. Energies are single points at those structures, with a free spin and the program's search for lower electronic states, in r²SCAN, r²SCAN+rVV10 and PBEsol at 570 eV, and in HSE06 and DD-PBE0 at 510 eV. (The cutoffs are smooth, and the program's warnings quote their upper ends, 10% higher.) Another method may prefer another site, spin or path than r²SCAN's. DD-PBE0 is PBE0 with 1/ε∞ of exact exchange, here 0.26. A full shell with a wide gap was tested for a magnetic state only in r²SCAN. There is no spin–orbit coupling, and no thermal or zero-point term. A cell's highest filled and lowest empty Kohn–Sham levels are given where they lie at the guest, shifted for its images, which can put them outside the gap.", "cells": "The film is modelled by 6 periodic cells, with no surface, which were chosen from 8 for a low energy and a wide gap. First the learned potential PET-MAD-S 1.6 quenched them from the melt at a median rate of about 60 K/ps, with springs to keep hot anions from pairing. r²SCAN, in an earlier build of our DFT code, then aged each by keeping whichever of over 100 local disturbances lowered it, and r²SCAN+rVV10 relaxed it to zero stress. This record uses 2 of them.", "check_against_measurements": "We found no measured energy of solution or charge level to check these against. Ten ions' bonds in silica, two silicate glasses and As₂Se₃ were a mean of 3.7% from those in X-ray absorption, and mostly too long, which missed our mark of 3%. The measured ions have compensating charges nearby, which these lack, and six are in a glass of another composition.", "known_errors": "Cells scatter by a median 0.14 eV, and in 10 trials another seed's first search moved the stablest energy by a mean of 0.15 eV (each about 6% of a typical one), and at worst by 0.65 eV. In cells four times as large, 9 energies at charge +1 moved by a mean of 0.02 eV (about 1%), 16 at +2 by 0.10 eV (2%), and 10 at higher charges by 0.25 eV (5%), and at worst by 0.53 eV. About a tenth of charged sites have a potential that is centred away from the guest, and can be further off. VASP's r²SCAN, at the same structures, differed from 21 energies of solution by a mean of 0.04 eV (1.5%). A search twice as hard found a site over 0.1 eV lower for 16 of 81 charges, and ended that much higher for 3. Real films have rarer and deeper sites, and other defects, than a few small cells do, and their density may differ.", "film_alone": {"atoms_in_a_cell": {"Al": 20, "O": 70, "Zr": 20}, "density_g_per_cm3": 4.74, "r²SCAN_permittivity_at_Γ_as_a_median_of_three_cells": {"static": 15.85, "optical": 3.91}, "gap_at_Γ_eV": {"r²SCAN": 4.27, "r²SCAN+rVV10": 4.26, "PBEsol": 3.74, "HSE06": 5.4, "DD-PBE0": 6.26}}, "definitions": "An energy of solution is that of moving one atom from its own crystal (fcc Au, relaxed in each semilocal method on a dense mesh), or from the vacuum, to the lowest site found in a cell. Any electrons go to or from the middle of that method's gap. A real contact sets another Fermi level, and each eV higher adds the charge × 1 eV, so a negative energy needn't mean that the metal dissolves. A charge is the whole cell's, and needn't be the guest's oxidation state. Its images are corrected by Kumagai and Oba's scheme. Charges from −1 to +3 were tried. A learned potential relaxed over 100 starts in a cell, in its voids and its bonds, and at each charge r²SCAN relaxed the lowest few and some others. In cell 1 r²SCAN also started from low sites found there for Ru, W and Co. In cell 2 r²SCAN also started from low sites found there for Sn and Na. The guest replaces no atom, so a slow reaction with the film could end lower. A charge has values only if r²SCAN leaves no loose electron, hole or spin in the film in at least half of the cells, though the film's own bonds may take up or give a pair of electrons. A level under 0 or over the gap lies in a band. Two of the film's atoms count as bonded up to 0.33 Å over their covalent radii's sum, unless both are Si, Ge, B or P and they share two or more N, O or C neighbours. A bond is listed as broken or made only if their distance also changes by over 0.5 Å, and a metal's contacts with metals, Si or Ge aren't listed.", "stablest_charge_at_mid-gap": {"r²SCAN": "+1", "r²SCAN+rVV10": "+1", "PBEsol": "+1", "HSE06": "+1", "DD-PBE0": "+1"}, "its_mean_energy_of_solution_eV": {"from_its_crystal": {"r²SCAN": 2.65, "r²SCAN+rVV10": 2.52, "PBEsol": 2.45}, "from_the_free_atom": {"r²SCAN+rVV10": -1.3, "PBEsol": -1.29, "HSE06": -0.39, "DD-PBE0": -0.43}}, "references'_moments_μB": {"the_free_atom": 1.0}, "mean_charge_levels_over_the_valence_edge_eV": {"r²SCAN": {"+3/+1": 1.0, "+1/−1": 2.68}, "r²SCAN+rVV10": {"+3/+1": 1.01, "+1/−1": 2.67}, "PBEsol": {"+3/+1": 0.82, "+1/−1": 2.36}, "HSE06": {"+3/+1": 1.71, "+1/−1": 3.55}, "DD-PBE0": {"+3/+1": 2.15, "+1/−1": 4.01}}, "methods_agree_on": {"the_stablest_charge": true, "the_sign_from_its_crystal": true, "the_sign_from_the_free_atom": true}, "by_charge": {"−1": {"mean_from_its_crystal_eV": {"r²SCAN": 3.74, "r²SCAN+rVV10": 3.6, "PBEsol": 3.43}, "mean_from_the_free_atom_eV": {"r²SCAN": 0.32, "r²SCAN+rVV10": -0.22, "PBEsol": -0.31, "HSE06": 1.3, "DD-PBE0": 1.34}, "r²SCAN_lowest_sites": {"cell 1": {"from_its_crystal_eV": 3.8, "charge_correction_in_that_eV": 0.12, "film's_bonds_changed": {"broken": {"Al–O": 1, "Zr–O": 2}, "made": {"Al–O": 2, "Zr–O": 1}}, "neighbours_Å": "O 2.33, O 2.52, Zr 2.63, Al 2.67, Zr 2.69, Al 2.97", "guest's_Bader_charge_e": -0.56, "cell's_moment_μB": 0, "highest_filled_level": {"over_the_film's_valence_edge_eV": 1.69, "share_on_the_guest": 0.33}, "atoms_within_3.6_Å_of_the_guest_xyz": "O 2.24 -0.21 0.59; O 0.37 1.92 -1.59; Zr -1.64 1.86 -0.86; Al -1.32 -1.18 -1.99; Zr -1.43 -0.78 2.13; O 0.62 -0.78 -2.50; O -0.41 -2.50 -0.99; Al 1.60 -0.48 2.17; O 0.51 -1.83 2.14; O -1.68 2.06 1.18; O 0.48 0.76 2.80; Al 1.34 -2.18 -1.51; O -2.35 0.39 -2.15; O -3.12 -0.44 0.88; O 2.59 2.35 0.01"}, "cell 2": {"from_its_crystal_eV": 3.69, "charge_correction_in_that_eV": 0.19, "film's_bonds_changed": {"broken": {"Al–O": 7, "Zr–O": 9}, "made": {"Al–O": 7, "Zr–O": 4}}, "neighbours_Å": "O 2.38, Al 2.61, Zr 2.71, Al 2.73, Zr 3.42", "guest's_Bader_charge_e": -0.62, "cell's_moment_μB": 0, "highest_filled_level": {"over_the_film's_valence_edge_eV": 1.99, "share_on_the_guest": 0.37}, "atoms_within_3.6_Å_of_the_guest_xyz": "O 1.16 1.21 -1.69; Al 0.07 2.46 0.86; Zr -1.33 -0.04 2.35; Al -2.54 -0.70 -0.71; O -1.50 -2.12 -0.92; O 0.32 -1.49 2.32; O -0.76 2.80 -0.70; O -0.44 1.70 2.41; O 1.78 -2.50 -0.28; Zr -0.67 1.60 -2.55; O -2.95 -0.17 0.91; O -2.32 0.51 -1.98; O 1.83 2.45 0.67; O 0.23 -0.52 -3.18; Zr 1.14 -2.24 -2.31; O 3.37 0.77 -0.21; Al 2.51 2.23 -1.02; O 2.87 -0.80 1.93"}}}, "0": {"mean_from_its_crystal_eV": {"r²SCAN": 3.68, "r²SCAN+rVV10": 3.54, "PBEsol": 3.47}, "mean_from_the_free_atom_eV": {"r²SCAN": 0.26, "r²SCAN+rVV10": -0.28, "PBEsol": -0.26, "HSE06": 0.94, "DD-PBE0": 0.93}, "r²SCAN_lowest_sites": {"cell 1": {"from_its_crystal_eV": 3.93, "film's_bonds_changed": {"broken": {"Al–O": 1, "Zr–O": 1}, "made": {"Zr–O": 1}}, "neighbours_Å": "O 2.32, O 2.37, O 2.58, Zr 2.70, Zr 2.72, Al 2.74", "guest's_Bader_charge_e": -0.09, "cell's_moment_μB": 1.0, "guest's_Hirshfeld_moment_μB": 0.32, "highest_filled_level": {"over_the_film's_valence_edge_eV": 1.83, "share_on_the_guest": 0.33}, "lowest_empty_level": {"over_the_film's_valence_edge_eV": 2.49, "share_on_the_guest": 0.34}, "atoms_within_3.6_Å_of_the_guest_xyz": "O 0.46 1.73 -1.47; O 2.30 -0.40 0.39; O -0.26 -2.38 -0.95; O -1.50 1.94 0.94; Zr -1.32 -0.94 2.16; Zr -1.58 1.92 -1.10; O 0.72 -0.73 -2.54; Al -1.19 -1.25 -2.13; Al 1.75 -0.67 2.02; O 0.62 0.58 2.63; O 0.61 -1.97 2.04; Al 1.51 -2.08 -1.51; O -2.94 -0.56 0.80; O -2.20 0.32 -2.25; O 2.73 2.22 -0.07"}, "cell 2": {"from_its_crystal_eV": 3.44, "film's_bonds_changed": {"broken": {"Al–O": 7, "Zr–O": 8}, "made": {"Al–O": 7, "Zr–O": 4}}, "neighbours_Å": "O 2.22, O 2.62, Al 2.78, Zr 2.90", "guest's_Bader_charge_e": -0.09, "cell's_moment_μB": 1.0, "guest's_Hirshfeld_moment_μB": 0.38, "highest_filled_level": {"over_the_film's_valence_edge_eV": 2.02, "share_on_the_guest": 0.38}, "lowest_empty_level": {"over_the_film's_valence_edge_eV": 2.88, "share_on_the_guest": 0.38}, "atoms_within_3.6_Å_of_the_guest_xyz": "O 0.84 1.28 -1.62; O 0.00 -1.33 2.25; O -1.72 -1.97 -0.82; Al -0.20 2.63 0.88; O 1.52 -2.40 -0.27; Zr -1.63 0.07 2.39; O -0.69 1.77 2.35; Al -2.87 -0.64 -0.72; O 1.54 2.55 0.68; O -1.09 2.81 -0.65; O -0.04 -0.42 -3.18; O 3.09 0.88 -0.19; Zr -0.97 1.71 -2.57; O -3.13 0.01 0.88; Zr 0.86 -2.15 -2.31; O -2.55 0.56 -1.96; O 2.60 -0.69 1.94; Al 2.24 2.34 -0.99; Al 2.93 -1.86 0.69"}}}, "+1": {"mean_from_its_crystal_eV": {"r²SCAN": 2.65, "r²SCAN+rVV10": 2.52, "PBEsol": 2.45}, "mean_from_the_free_atom_eV": {"r²SCAN+rVV10": -1.3, "PBEsol": -1.29, "HSE06": -0.39, "DD-PBE0": -0.43}, "r²SCAN_lowest_sites": {"cell 1": {"from_its_crystal_eV": 3.03, "charge_correction_in_that_eV": 0.06, "film's_bonds_changed": {"broken": {"Al–O": 1}, "made": {"Al–O": 1}}, "neighbours_Å": "O 2.00, O 2.03, O 2.48, Zr 2.67", "guest's_Bader_charge_e": 0.34, "cell's_moment_μB": 0, "highest_filled_level": {"over_the_film's_valence_edge_eV": -0.15, "share_on_the_guest": 0.29}, "atoms_within_3.6_Å_of_the_guest_xyz": "O -1.82 -0.83 0.04; O 1.89 0.72 0.13; O 0.97 -0.46 -2.24; Zr -1.13 -1.13 2.13; Al 1.19 2.47 0.12; O -1.40 0.55 -2.47; Zr 2.61 -1.01 -0.98; Al -2.13 -0.96 -1.84; O 0.76 -1.13 2.71; O -0.56 2.94 0.56; Al 0.34 1.07 -2.84; O -2.10 0.69 2.13; O 1.06 2.35 -1.70; O 1.22 2.09 2.00; O -0.89 -2.40 -1.96; Zr 2.31 0.29 2.23; O 3.04 -1.38 1.05"}, "cell 2": {"charge_correction_in_that_eV": 0.04, "film's_bonds_changed": {"broken": {"Al–O": 3, "Zr–O": 2}, "made": {"Al–O": 3, "Zr–O": 2}}, "neighbours_Å": "O 1.96, O 2.01, Al 3.11", "guest's_Bader_charge_e": 0.41, "cell's_moment_μB": 0, "atoms_within_3.6_Å_of_the_guest_xyz": "O -0.15 -1.64 -1.06; O 0.08 1.47 1.37; O 1.48 2.01 -1.15; Zr -1.07 0.23 2.53; O 0.65 -1.07 2.49; O -1.90 1.36 -1.77; Al 0.75 2.85 0.51; O 0.84 0.16 -2.87; O 2.34 -1.94 -0.06; O -2.69 0.79 1.25; Al -2.95 0.89 -0.44; Zr 1.76 -1.66 -2.08; Zr -1.32 -2.94 -0.13; O -1.77 -2.05 1.92; Zr -0.20 2.36 -2.42"}}}, "+2": {"mean_from_its_crystal_eV": {"r²SCAN": 4.11, "r²SCAN+rVV10": 3.94, "PBEsol": 3.85}, "mean_from_the_free_atom_eV": {"r²SCAN": 0.69, "r²SCAN+rVV10": 0.12, "PBEsol": 0.11, "HSE06": 1.0, "DD-PBE0": 0.94}, "r²SCAN_lowest_sites": {"cell 1": {"from_its_crystal_eV": 4.61, "charge_correction_in_that_eV": 0.32, "film's_bonds_changed": {"broken": {"Al–O": 1, "Zr–O": 2}, "made": {"Al–O": 1, "Zr–O": 2}}, "guest's_Bader_charge_e": 0.75, "cell's_moment_μB": 1.0, "guest's_Hirshfeld_moment_μB": 0.44, "highest_filled_level": {"over_the_film's_valence_edge_eV": 0.63, "share_on_the_guest": 0.39}, "lowest_empty_level": {"over_the_film's_valence_edge_eV": 1.63, "share_on_the_guest": 0.44}, "atoms_within_3.6_Å_of_the_guest_xyz": "O -1.65 1.14 0.16; O 1.74 -1.16 -0.21; O 0.22 1.00 -1.92; O 0.56 0.04 2.20; Al 1.42 -1.43 1.57; O 0.47 2.76 0.85; O 2.51 1.49 -0.57; Zr -1.80 1.36 -2.00; O 0.11 -2.58 1.61; Al 1.08 1.88 2.28; O -0.54 -2.87 -1.33; Zr -1.91 -1.89 1.92; Zr 1.01 2.88 -1.26; O 0.43 -1.35 -3.00; O -3.13 -1.33 0.27; Al 1.23 -2.60 -1.86; Al -1.40 -1.96 -2.67"}, "cell 2": {"from_its_crystal_eV": 3.62, "charge_correction_in_that_eV": 0.27, "film's_bonds_changed": {"broken": {"Zr–O": 3}, "made": {"Al–O": 1, "Zr–O": 3}}, "neighbours_Å": "O 2.06, O 2.06, O 2.24, O 2.28", "guest's_Bader_charge_e": 0.83, "cell's_moment_μB": 1.0, "guest's_Hirshfeld_moment_μB": 0.46, "highest_filled_level": {"over_the_film's_valence_edge_eV": 0.62, "share_on_the_guest": 0.39}, "lowest_empty_level": {"over_the_film's_valence_edge_eV": 1.63, "share_on_the_guest": 0.44}, "atoms_within_3.6_Å_of_the_guest_xyz": "O -1.63 -1.25 0.21; O 0.97 1.75 -0.51; O -0.51 1.08 1.90; O 0.11 0.21 -2.26; O 1.66 -1.94 0.64; Al 0.12 2.61 1.23; O -2.45 1.10 -1.10; Al -2.98 -0.05 0.13; Zr -0.83 2.21 -1.84; Zr 1.54 -2.26 -1.42; Al 1.81 0.90 -2.43; O 2.69 -0.58 -1.74; O -0.28 -2.26 -2.36; O 0.01 -1.38 3.21; O -0.85 3.41 -0.07; Zr -1.61 -0.06 3.14"}}}, "+3": {"mean_from_its_crystal_eV": {"r²SCAN": 4.92, "r²SCAN+rVV10": 4.76, "PBEsol": 4.55}, "mean_from_the_free_atom_eV": {"r²SCAN": 1.5, "r²SCAN+rVV10": 0.94, "PBEsol": 0.81, "HSE06": 1.59, "DD-PBE0": 1.53}, "r²SCAN_lowest_sites": {"cell 1": {"from_its_crystal_eV": 5.41, "charge_correction_in_that_eV": 0.81, "film's_bonds_changed": {"broken": {"Al–O": 1, "Zr–O": 1}, "made": {"Al–O": 1, "Zr–O": 1}}, "neighbours_Å": "O 1.97, O 1.98, O 1.99, O 2.04", "guest's_Bader_charge_e": 1.13, "cell's_moment_μB": 0, "lowest_empty_level": {"over_the_film's_valence_edge_eV": 1.79, "share_on_the_guest": 0.4}, "atoms_within_3.6_Å_of_the_guest_xyz": "O -1.68 1.02 0.17; O 0.02 -0.57 1.90; O 0.11 0.79 -1.82; O 1.61 -1.23 -0.25; Al 1.32 -1.78 1.45; O 2.40 1.36 -0.58; O 0.33 2.71 0.85; Zr -1.94 1.23 -2.03; Zr 0.91 2.78 -1.25; Zr -1.78 -1.95 1.78; O 0.12 -3.00 1.43; Al 1.01 2.14 2.34; O -0.68 -2.99 -1.32; O 0.29 -1.52 -3.03; O -3.17 -1.46 0.25; Al 1.09 -2.77 -1.89; O -1.18 3.08 -1.35"}, "cell 2": {"from_its_crystal_eV": 4.44, "charge_correction_in_that_eV": 0.71, "film's_bonds_changed": {"broken": {"Al–O": 2, "Zr–O": 4}, "made": {"Al–O": 3, "Zr–O": 3}}, "neighbours_Å": "O 1.93, O 1.97, O 2.02, O 2.02", "guest's_Bader_charge_e": 1.18, "cell's_moment_μB": 0, "lowest_empty_level": {"over_the_film's_valence_edge_eV": 1.93, "share_on_the_guest": 0.4}, "atoms_within_3.6_Å_of_the_guest_xyz": "O -1.12 -1.55 0.29; O 0.95 1.67 -0.44; O -0.38 0.85 1.79; O 0.26 -0.11 -2.01; Al 0.18 2.50 1.24; O -2.42 1.02 -1.09; O 1.77 -2.23 0.67; Zr -0.79 2.13 -1.85; Al 1.88 0.70 -2.43; Zr 1.60 -2.43 -1.40; O 2.80 -0.76 -1.71; O -0.85 3.28 -0.04; O -0.17 -2.50 -2.42; Zr -1.58 -0.27 3.11; Al -3.47 0.49 0.20; O 0.08 -1.55 3.21"}}}}, "run_times": ["the guest's starting places, by geometry alone, 2 runs: 6 to 7 s each on 4 vCPUs (AMD EPYC 9755).", "relaxations with a learned potential, and not DFT, 20 runs (111 atoms): 4 to 19 s each on one shared H100.", "relaxations at each charge, in r²SCAN at the searches' cutoff, in our DFT code, 2 runs (111 atoms): 123 to 144 s each on one H100.", "relaxations at each charge, in r²SCAN at the searches' cutoff, in our DFT code, 11 runs (111 atoms): 197 to 658 s each on 4 vCPUs (AMD EPYC 9755).", "single points in r²SCAN, then r²SCAN+rVV10, then PBEsol, with the search for lower states, in our DFT code, 12 runs (110 to 111 atoms): 90 to 346 s each on 8 vCPUs (AMD EPYC, AMD EPYC 9755).", "single points in HSE06, then DD-PBE0, with the search for lower states, in our DFT code, 2 runs (110 atoms): 14 to 20 s each on one H200.", "relaxations of the film with the guest taken out, in r²SCAN at the searches' cutoff, in our DFT code, 2 runs (110 atoms): 409 to 417 s each on 4 vCPUs (AMD EPYC 9755).", "single points in r²SCAN, with the search for lower states, in our DFT code, 2 runs (110 atoms): 75 to 169 s each on 8 vCPUs (AMD EPYC 9755).", "single points in HSE06, then DD-PBE0, with the search for lower states, in our DFT code, 10 runs (111 atoms): 20 to 39 s each on one H100.", "the free atom in r²SCAN, in our DFT code (1 atoms): 26 s on 8 vCPUs (AMD EPYC).", "the free atom in r²SCAN+rVV10, in our DFT code (1 atoms): 33 s on 8 vCPUs (AMD EPYC).", "the free atom in PBEsol, in our DFT code (1 atoms): 16 s on 8 vCPUs (AMD EPYC).", "the free atom in HSE06, in our DFT code (1 atoms): 22 s on 8 vCPUs (AMD EPYC).", "the free atom in DD-PBE0, in our DFT code (1 atoms): 36 s on 8 vCPUs (AMD EPYC 9755).", "the guest's own crystal, relaxed in r²SCAN, in our DFT code (1 atoms): 10 s on 8 vCPUs (AMD EPYC).", "the guest's own crystal, relaxed in r²SCAN+rVV10, in our DFT code (1 atoms): 11 s on 8 vCPUs (AMD EPYC).", "the guest's own crystal, relaxed in PBEsol, in our DFT code (1 atoms): 8 s on 8 vCPUs (AMD EPYC)."]}